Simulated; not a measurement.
{"formula": "Mn4CrS8", "space_group": "R-3m", "property": "magnetic ground state among collinear orders", "method": {"name": "r²SCAN", "program": "dft", "known_error": "On metals of V to Ni other than oxides and halides in our tests, it told rightly whether a magnet has a net moment or is an antiferromagnet in 82 of 96, made strong magnets' net moments 14% too large on average, and gave moments to 13 of 22 that have no magnetic order. Its competing phases and elements may have used any of our builds. Put on one zero, their energies agreed within 0.13 meV per atom in nine of ten, but about one magnetic run in fifty ended in another state."}, "notes": ["The moments are spins alone, and a site's is that within a sphere whose radius is about 0.4 of its atom's shortest bond.", "A label such as Mn1 counts that element's sites, in the structure's order.", "The polarisation is averaged over about 0.1 eV.", "Moments that are too large can reverse the polarisation's sign, as they do in iron.", "In our tests r²SCAN made most magnetic metals' net moments too large, a few by over half. A weak moment can be several times too large, and even a large one may not be real.", "Without a U, r²SCAN can turn an insulating sulfide or selenide with moments into a metal, as r²SCAN did GaV₄S₈ in our tests, though most such metals had no gap in HSE06 either."], "caution": "Some of these results are doubtful; see the notes after them.", "values": {"magnetic_order": "ferromagnetic", "kind_of_order_is_decided_in_this_method": true, "net_moment_μB_per_formula_unit": 17.98, "magnetisation_T": 0.88, "site_moments_μB": {"Mn1": 4.19, "Mn2": 3.37, "Cr": 2.99, "S1": -0.13, "S2": -0.06}, "spin_polarisation_at_fermi_level_percent": 88, "list_of_orders": [{"order": "parallel spins", "energy_meV_per_magnetic_atom": 0}, {"order": "spins opposed in all of the Mn1–Mn2 pairs at 3.47 Å, all of the Cr–Mn2 pairs at 3.50 Å and none of the Cr–Mn1 pairs at 4.93 Å", "energy_meV_per_magnetic_atom": 12.8}, {"order": "spins opposed in 1/3 of the Mn1–Mn2 pairs at 3.47 Å, 1/3 of the Cr–Mn2 pairs at 3.50 Å and none of the Cr–Mn1 pairs at 4.93 Å", "energy_meV_per_magnetic_atom": 13.2}, {"order": "spins opposed in all of the Mn1–Mn2 pairs at 3.47 Å, none of the Cr–Mn2 pairs at 3.50 Å and all of the Cr–Mn1 pairs at 4.93 Å", "energy_meV_per_magnetic_atom": 45}, {"order": "Cr opposed to Mn (spins opposed in none of the Mn1–Mn2 pairs at 3.47 Å, all of the Cr–Mn2 pairs at 3.50 Å and all of the Cr–Mn1 pairs at 4.93 Å)", "energy_meV_per_magnetic_atom": 73}]}, "structure": {"cell": {"a": 6.934, "c": 17.213}, "sites": [["Mn", "3a", 0, 0, 0], ["Mn", "9e", 0.5, 0, 0], ["Cr", "3b", 0, 0, 0.5], ["S", "6c", 0, 0, 0.2587], ["S", "18h", 0.1595, 0.8405, 0.5865]], "relaxed_in": "r²SCAN", "starting_structure": "a calculated one from the Alexandria database"}, "ground_state": {"method": "r²SCAN", "program": "dft", "energy_above_hull_meV_per_atom": 48}, "notes_on_the_results": {"notes": ["By their coarse meshes of k-points, the list's energies can be several meV off.", "The pairs that S bridges at over 140° are Cr–S–Mn at 4.93 Å (176°).", "This is the lowest state found from ten collinear starts. The list's distances and energies, per Mn or Cr atom, are from rougher runs with fewer k-points, on the structure relaxed from parallel spins. With the two compared states relaxed and with the full k-points, the best other state (spins opposed in 1/3 of the Mn1–Mn2 pairs at 3.47 Å, 1/3 of Cr–Mn2 at 3.50 Å and none of Cr–Mn1 at 4.93 Å) lies 9.9 meV per Mn or Cr atom higher. The list leaves out further states, from +47 up.", "The Mn ions lie on a symmetry axis and, by a rough count from the net moment, may have their d level partly filled, and no run started from a Jahn–Teller distortion that alternates from ion to ion. So r²SCAN could have missed a gap that needs such a distortion, or an order of the orbitals or charges.", "It isn't a half-metal: the minority spin has a gap of 0.81 eV, but the Fermi level lies 0.09 eV above it."]}}